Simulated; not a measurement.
{"formula": "Pd8PTe2", "space_group": "C2/m", "property": "Bader charges", "method": {"name": "r²SCAN, with Bader's analysis of the density", "program": "our DFT code", "known_error": "In our tests on over 100 crystals, our DFT code's and VASP's mean charges of an element differed by 0.01 e in the median, and by about 0.3 e at most, in perchlorates, where our DFT code's match a calculation with all the electrons."}, "notes": ["Sites are numbered by element in the order of the structure's list, and are given only where an element's atoms differ by 0.05 e or more.", "A Bader charge is not an oxidation state: in a salt it's usually smaller, and in an alloy it also counts how the atoms share the space.", "Our own script averages the atoms' charges, and gives any maximum of the density on a bond between two like atoms of a non-metal or metalloid to those atoms.", "Electrons between the atoms, as in an electride, count as an atom's unless the density has a maximum there.", "The values leave out spin–orbit coupling."], "structure": {"cell": {"a": 14.72, "b": 4.441, "c": 5.969, "beta": 111.26}, "sites": [["Pd", "4i", 0.1026, 0, 0.3996], ["Pd", "4i", 0.1417, 0, 0.9192], ["Pd", "4i", 0.3051, 0, 0.7499], ["Pd", "4i", 0.4861, 0, 0.2134], ["P", "2a", 0, 0, 0], ["Te", "4i", 0.323, 0, 0.3172]], "relaxed_in": "r²SCAN", "starting_structure": "a calculated one from the Alexandria database"}, "values": {"mean_charges_e": {"Pd": -0.08, "P": 0.14, "Te": 0.25}, "charges_of_unlike_sites_e": {"Pd1": -0.08, "Pd2": -0.09, "Pd3": -0.1, "Pd4": -0.04}, "mean_basin_volumes_Å3": {"Pd": 16.3, "P": 12.3, "Te": 19.6}}, "ground_state": {"method": "r²SCAN", "program": "our DFT code", "energy_above_hull_meV_per_atom": 69, "magnetic_order": "none"}, "run_times": {"this_property": ["Our DFT code, r²SCAN single point with Bader charges (11 atoms, 540 k-points): 21 s on 16 vCPUs (AMD EPYC)."]}}